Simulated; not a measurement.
{"formula": "LiTl2AlCl6", "space_group": "Fm-3m", "property": "refractive index and optical absorption", "method": {"name": "r²SCAN by independent particles, moved to HSE06's gap, without excitons, local fields, phonons or spin–orbit coupling", "program": "dft", "known_error": "In our tests on 54 crystals with direct gaps over 1.2 eV, it missed the refractive index measured below the gap by 3% on average, while Abbe numbers were about a quarter too high, and absorption near the edge was often only half the measured."}, "notes": ["The onsets share the error of HSE06's gap. In our tests on ten halides of Tl or Pb, HSE06 without spin–orbit coupling missed the measured gap by 0.3 eV on average, either way.", "In our tests on five halides of Tl or Pb, HSE06's gap with the coupling was 0.4 to 1.0 eV narrower than the measured one.", "The remaining notes are on the crystal's structure and ground state.", "Without spin–orbit coupling, the gap in r²SCAN of a halide of Tl or Pb is typically about 10% too narrow.", "With spin–orbit coupling a gap in r²SCAN is usually too narrow, so it needn't be nearer the real one than the gap without."], "caution": "Some of these results are doubtful; see the notes after them.", "values": {"refractive_index_at_long_wavelengths": 1.94, "electronic_permittivity": 3.76, "refractive_index_at_589_nm": 1.98, "abbe_number": 30, "onset_of_direct_absorption_at_1_per_μm_eV": 5.25, "onset_above_band_gap_eV": 0.01, "onset_of_direct_absorption_at_10_per_μm_eV": 5.74, "direct_absorption_at_589_nm_per_μm": 0, "efficiency_of_an_ideal_solar_cell_0.5_μm_thick_by_direct_absorption_percent": 0.0}, "structure": {"cell": {"a": 9.791}, "sites": [["Li", "4a", 0, 0, 0], ["Tl", "8c", 0.25, 0.25, 0.25], ["Al", "4b", 0.5, 0.5, 0.5], ["Cl", "24e", 0.2619, 0, 0]], "relaxed_in": "r²SCAN", "starting_structure": "a calculated one from the Open Quantum Materials Database"}, "ground_state": {"method": "r²SCAN", "program": "dft", "energy_above_hull_meV_per_atom": 27, "magnetic_order": "none"}, "notes_on_the_results": {"notes": ["Every transition is moved up by 0.53 eV, which makes the least direct gap 5.24 eV, as in HSE06. That is also its band gap.", "The transition across r²SCAN's least direct gap, at X, is allowed: its Kane energy 2|p|²/m is 3.50 eV, as a mean over polarisations. That is summed over the 2 transitions within about 0.03 eV of the lowest.", "Up to 12 eV, the mean ε₂, smoothed by 0.1 eV, has peaks of 7.4 at 7.2 eV and 6.5 at 10.7 eV.", "Spin–orbit coupling, which is left out, narrows the least direct gap by 0.29 eV, and may move the onsets by as much."]}, "run_times": {"this_property": ["HSE06 single point with band energies (10 atoms, 3×3×3 k-mesh, bands at 3 k-points): 8 s on 16 vCPUs (Intel Xeon).", "r²SCAN single point with independent-particle optics (10 atoms, 4×4×4 k-mesh, 81 bands, k·p interpolation between the k-points): 24 s on 4 vCPUs (Intel Xeon).", "r²SCAN single point with independent-particle optics (10 atoms, 4×4×4 k-mesh, 1 k-point for the optics, 26 empty bands): 9 s on 4 vCPUs (Intel Xeon).", "Together these used 4.3 vCPU-minutes."]}}